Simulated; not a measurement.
{"formula": "BaMnSe3", "space_group": "P6_3/mmc", "property": "band gap", "method": {"name": "HSE06, without phonons or spin–orbit coupling", "program": "dft", "known_error": "In our tests HSE06 left no gap in two magnets that are measured to have one of about 1 eV or more."}, "notes": ["The calculation keeps the crystal's symmetry, so it could miss a gap that needs orbitals or charges to order, or atoms to pair.", "The remaining notes are on the crystal's structure and ground state.", "r²SCAN+rVV10 can give a metal moments that are too large, or that the real one lacks, and can choose the wrong order."], "caution": "The crystal's structure or ground state is in some doubt; see the notes after the results.", "values": {"band_gap_eV": 0.0}, "structure": {"cell": {"a": 6.93, "c": 6.011}, "sites": [["Ba", "2c", "1/3", "2/3", 0.25], ["Mn", "2a", 0, 0, 0], ["Se", "6h", 0.8353, 0.6706, 0.25]], "relaxed_in": "r²SCAN+rVV10", "starting_structure": "a calculated one from the Alexandria database"}, "ground_state": {"method": "r²SCAN+rVV10", "program": "dft", "energy_above_hull_meV_per_atom": 29, "band_gap_eV": 0.0, "magnetic_order": "antiferromagnetic"}, "notes_on_the_results": {"notes": ["The bands touch, cross or nearly do, so any gap is under 0.05 eV.", "The band edges aren't followed once the gap has closed, so how far the bands overlap or have crossed is unknown.", "The remaining notes are on the crystal's structure and ground state.", "A non-collinear magnetic order, of which none was calculated, is likely to be lower.", "In its magnetic order, a distortion strains the crystal by up to 0.2%, which is averaged out in the structure that is given.", "The ground state's bands, in r²SCAN+rVV10, touch or overlap only slightly, and that functional can close a real gap."]}, "run_times": {"this_property": ["HSE06 single point with band energies, 2 runs (20 atoms, 32 k-points, bands at 6 k-points, spin-polarised): 1.8 to 1.9 min each on 32 vCPUs (AMD EPYC).", "PBEsol+U single point, 6 runs (20 atoms, 8 k-points, spin-polarised): 13 to 16 s each on 4 vCPUs (AMD EPYC), summing to 92 s.", "PBEsol+U search for the lowest filling of the orbitals (20 atoms, 8 k-points, spin-polarised, light settings): 26 s on 4 vCPUs (AMD EPYC).", "Together these used 2.1 vCPU-hours."]}}